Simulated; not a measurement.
{"formula": "GaHf2Te4", "space_group": "C2/m", "property": "orbital make-up of the electronic states", "method": {"name": "r²SCAN+rVV10, with Löwdin's projections of the states", "program": "our DFT code", "known_error": "In our tests on 61 crystals, our DFT code and VASP agreed within 0.05 eV on a centre and 1 point on a share nine times in ten, but another choice of orbitals often changes a share by 10 to 60% of itself, and typically moves a centre by 0.1 eV, or by 0.3 for an early metal's d and 0.7 for a metal's p."}, "notes": ["Our DFT code projects the states on free atoms' orbitals, made orthogonal by Löwdin's method, and our own script averages over energy, so counts and shares are approximate.", "A shell's centre is the mean energy of the middle 80% of its filled states, over all its element's atoms, and its marks are the means around their 10% and 90% points. Its count includes its share of the bonds, so a formally empty shell has one too.", "Energies are from the Fermi level, and states are counted down to −17 eV. A shell may have gaps between its marks, so its centre is a mean and needn't be a level. Weight in a distant band can pull a mark far out, and the centre too.", "Densities of states are of both spins, and are converged to about 5%, except beside narrow peaks and in dips. Those at the Fermi level are averaged over about 0.1 eV, so beside a steep edge they take in its tail.", "The rest of the states lies in shells that aren't named, such as most elements' outer s, or in no orbital, as between the atoms. Most metals' empty p shells aren't projected on, so their neighbours' counts and shares take in part of that weight.", "These states are calculated without spin–orbit coupling, which would split Hf 5d and Te 5p."], "values": {"filled_shells": {"Ga 4s": {"electrons_per_atom": 1.9, "centre_eV": -4.69, "lower_mark_eV": -7.5, "upper_mark_eV": -1.4}, "Ga 4p": {"electrons_per_atom": 1.3, "centre_eV": null, "lower_mark_eV": null, "upper_mark_eV": -1.6}, "Hf 5d": {"electrons_per_atom": 2.9, "centre_eV": null, "lower_mark_eV": null, "upper_mark_eV": -0.6}, "Te 5s": {"electrons_per_atom": 1.7, "centre_eV": -11.81, "lower_mark_eV": -12.5, "upper_mark_eV": -9.0}, "Te 5p": {"electrons_per_atom": 4.3, "centre_eV": -3.4, "lower_mark_eV": -5.5, "upper_mark_eV": -1.7}}, "states_at_the_fermi_level_per_eV_per_atom": 0.35, "mean_states_per_eV_per_atom_in_ranges_from_the_fermi_level": {"−1.5 to 0 eV": 0.25, "−0.3 to 0 eV": 0.32, "0 to 0.3 eV": 0.4, "0 to 1.5 eV": 0.53}, "shares_at_the_fermi_level_percent": {"Hf 5d": 71, "Te 5p": 15, "Ga 4p": 8, "Te 5s": 1, "Ga 4s": 1, "the rest": 5}, "states_at_the_fermi_level_per_eV_per_atom_of_its_element": {"Ga 4s": 0.023, "Ga 4p": 0.19, "Hf 5d": 0.86, "Te 5s": 0.006, "Te 5p": 0.089}}, "structure": {"cell": {"a": 17.016, "b": 3.965, "c": 6.877, "beta": 113.32}, "sites": [["Ga", "2a", 0, 0, 0], ["Hf", "4i", 0.2524, 0, 0.2602], ["Te", "4i", 0.1347, 0, 0.4708], ["Te", "4i", 0.3605, 0, 0.0259]], "relaxed_in": "r²SCAN+rVV10", "starting_structure": "a calculated one from the Alexandria database"}, "ground_state": {"method": "r²SCAN+rVV10", "program": "our DFT code", "energy_above_hull_meV_per_atom": 131, "magnetic_order": "none"}, "notes_on_the_results": {"notes": ["Part of Ga 4p lies far down, among the s bands, which pull its lower mark down to −12.0 eV, and can pull its centre too, which comes out at −5.22 eV, so neither is given as a value.", "Part of Hf 5d lies far down, among the s bands, which pull its lower mark down to −8.9 eV, and can pull its centre too, which comes out at −3.29 eV, so neither is given as a value.", "Within 1.5 eV of the Fermi level the density of states, per eV and atom and averaged over about 0.1 eV, is highest (0.69) at +1.40 eV. Within 1.5 eV of the Fermi level it is lowest (0.15) at −0.70 eV."]}, "run_times": {"this_property": ["Our DFT code, r²SCAN+rVV10 single point with density of states (7 atoms, 486 k-points, 3,179-point k-mesh for the density of states): 68 s on 16 vCPUs (AMD EPYC)."]}}